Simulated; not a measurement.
{"formula": "Li3DyEr2Te6", "space_group": "C2/m", "property": "band gap", "method": {"name": "HSE06, without phonons or spin–orbit coupling, but for the values that name the coupling", "program": "our DFT code", "known_error": "In our tests on six semiconductors with 4f electrons in the core, HSE06's gap was narrower than the measured one, mostly an edge of absorption, by 0.35 eV on average and by up to 0.6."}, "notes": ["HSE06's band edges were sought on its k-mesh, at points where the ground state's bands lie at or near their edges, and where its own levels pointed to a narrower gap. So a place that symmetry doesn't fix is usually taken from those bands, and is only rough.", "Real 4f levels can lie within the gap, and absorb light below it.", "Coordinates of k are in the reciprocal axes of the conventional cell.", "The remaining notes are on the crystal's structure and ground state.", "Dy and Er are calculated as trivalent, with their 4f electrons held in the core, so those moments and levels are left out. Their PAW files are pslibrary's, regenerated with an added f projector that was set by agreement with VASP.", "The ground state's values with spin–orbit coupling are our DFT code's without it, plus the changes that VASP finds in r²SCAN, since our DFT code can't add it with our PAW files that hold 4f electrons in the core."], "caution": "The crystal's structure or ground state is in some doubt; see the notes after the results.", "structure": {"cell": {"a": 7.436, "b": 12.879, "c": 7.427, "beta": 109.45}, "sites": [["Li", "2a", 0, 0, 0], ["Li", "4g", 0, 0.3336, 0], ["Dy", "2d", 0, 0.5, 0.5], ["Er", "4h", 0, 0.1667, 0.5], ["Te", "4i", 0.249, 0, 0.7536], ["Te", "8j", 0.248, 0.1676, 0.2466]], "relaxed_in": "r²SCAN+rVV10", "starting_structure": "a calculated one from the Alexandria database"}, "values": {"band_gap_eV": 1.57, "gap_type": "indirect", "valence_top_at": "Γ", "conduction_bottom_at": "zone-boundary point k = (0.5, 0.5, −0.5)", "least_direct_gap_eV": 2.25, "least_direct_gap_at": "near k = (0, 0.74, 0)", "band_gap_with_spin_orbit_eV": 1.26, "least_direct_gap_with_spin_orbit_eV": 2.13}, "ground_state": {"method": "r²SCAN+rVV10", "program": "our DFT code", "energy_above_hull_meV_per_atom": 0, "band_gap_eV": 1.26, "band_gap_with_spin_orbit_eV": 0.96, "magnetic_order_without_4f_moments": "none"}, "notes_on_the_results": {"notes": ["The gap with spin–orbit coupling is HSE06's, less the 0.31 eV that the coupling takes from the gap in VASP's r²SCAN on this structure. That is only an estimate, and may be too wide, since VASP's band edges weren't searched for. The least direct gap with it is estimated in the same way. The coupling can't be added in our DFT code, since our PAW files with 4f electrons in the core are only scalar-relativistic.", "The remaining notes are on the crystal's structure and ground state.", "The ground state's band edges weren't searched for again with spin–orbit coupling, so its gap with that may be too wide."]}, "run_times": {"this_property": ["Our DFT code, HSE06 single point with band energies (12 atoms, 60 k-points, bands at 3 k-points): 3.8 min on 16 vCPUs (Intel Xeon)."]}}